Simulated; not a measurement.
{"material": "VSn₂ on diamond(001)", "family": "contacts to diamond", "design": {"semiconductor": "diamond", "face": "(001)", "contact": "VSn2", "termination": null}, "name": "VSn₂ on diamond(001)", "semiconductor": "diamond", "semiconductor_face": "(001)", "contact": "VSn2", "contact_structure": "relaxed from COD 1528218", "contact_space_group": "Fddd", "spin": "none, so any magnetic order is left out", "terminating_element": null, "segregated_element": null, "method": "Periodic cells of alternating semiconductor and contact, each with two interfaces and its own orientation of the contact, which takes the strain. The learned potential PET-MAD chose each cell's endings and arrangement. Our DFT code then relaxed all but the semiconductor's middle in r²SCAN (PAW, 480 eV). A barrier joins r²SCAN's Fermi level to the bulk's HSE06 band edges through the electrostatic potential in that middle, with spin–orbit coupling in the valence edge. It and the interface energy are means of the cell's two interfaces. The interface energy is against the bulk semiconductor and the strained contact, whose strain energy is the learned potential's, at the chemical potentials given, which are in the middle of any range that is left free, and against the pure element for any added atoms. That with no reservoir has each cell at the potentials that favour it least, of those that the two crystals allow. A relaxation has settled once its forces are under 0.12 eV/Å and the next step promises under 0.03 eV, or once they are under 0.35 eV/Å and two steps have gained under 0.03 eV.", "check_against_measurements": {"summary": "This method failed its comparison with measurements on such contacts. Against published hole barriers of 38 contacts on bare or terminated diamond, it was 0.62 eV off (root mean square), and 0.31 eV too high on average. The difference between two contacts or terminations was 0.66 eV off, which ties with the 0.67 eV of predicting none. Compounds and interface energies are unchecked. That comparison came before terminated faces were made to keep their order, and a rerun of most of those cases was no better. The calculated gap is 5.30 eV, against a measured 5.47 (as quoted by Baumann and Nemanich, Journal of Applied Physics 83, 2072, 1998). So these values are this method's, and aren't known to be a real contact's.", "properties": {}}, "notes": ["with one cell, the barrier is that of the arrangement found, and another search could give a different one", "every interface is clean and at 0 K; the search lets the outer 3 to 4 Å of each crystal mix, which for a reactive metal can take up most or all of the contact, as that may be only 11 Å thick", "the search is short and can miss the lowest arrangement, and the barriers have no image lowering or band bending", "the k-mesh is shifted to leave out the zone's centre, so states at a band's very edge aren't sampled; a negative barrier means that the Fermi level lies in the band, and its size is rough", "VASP supplied the band edges' small steps from the k-mesh to the true extrema, and the spin–orbit shift"], "electron_barrier_eV": 4.31, "hole_barrier_eV": 0.99, "hse06_band_gap_eV": 5.3, "interface_energy_J_per_m2": 4.19, "interface_energy_with_no_reservoir_J_per_m2": 4.21, "values_are": "means over the cells", "cells_without_a_result": 0, "barrier_standard_error_eV": 0.14, "barrier_standard_error_is": "from the 0.14 eV by which such a contact's cells usually scatter", "chemical_potentials_against_the_elements_eV": {"C": 0.0, "V": -0.15, "Sn": -0.08}, "cells": [{"contact_face": "(111)", "contact_strains_percent": [3.5, -6.6], "area_angstrom2": 50.7, "formula": "C169Sn22V12", "electron_barrier_eV": 4.31, "hole_barrier_eV": 0.99, "interface_energy_J_per_m2": 4.19, "rough_electron_barriers_at_the_semiconductors_upper_and_lower_faces_from_the_field_in_its_middle_eV": [4.43, 4.18], "k_mesh": [6, 4, 1], "largest_force_eV_per_angstrom": 0.229, "relaxation_settled": true, "thickest_mixed_layer_angstrom": 0.0, "contact_atoms": 34, "contact_atoms_over_3.6_angstrom_from_the_semiconductors": 21, "structure_from_the_learned_potential": {"lattice_angstrom": [[2.518, 5.035, 0.0], [-7.553, 5.035, 0.0], [2.304, -0.749, 33.108]], "species": ["Sn", "V", "V", "Sn", "Sn", "Sn", "Sn", "Sn", "V", "C", "C", "C", "C", "C", "C", "C", "C", "C", "C", "C", "C", "C", "C", "C", "C", "C", "C", "C", "C", "C", "C", "C", "C", "C", "C", "C", "C", "C", "C", "C", "C", "C", "C", "C", "C", "C", "C", "C", "C", "C", "C", "C", "C", "C", "C", "C", "C", "C", "C", "C", "C", "C", "C", "C", "C", "C", "C", "C", "C", "C", "C", "C", "C", "C", "C", "C", "C", "C", "C", "C", "C", "C", "C", "C", "C", "C", "C", "C", "C", "C", "C", "C", "C", "C", "C", "C", "C", "C", "C", "C", "C", "C", "C", "C", "C", "C", "C", "C", "C", "C", "C", "C", "C", "C", "C", "C", "C", "C", "C", "C", "C", "C", "C", "C", "C", "C", "C", "C", "C", "C", "C", "C", "C", "C", "C", "C", "C", "C", "C", "C", "C", "C", "C", "C", "C", "C", "C", "C", "C", "C", "C", "C", "C", "C", "C", "C", "C", "C", "C", "C", "C", "C", "C", "C", "C", "C", "C", "C", "C", "C", "C", "C", "C", "C", "C", "C", "C", "C", "V", "V", "V", "Sn", "Sn", "V", "Sn", "Sn", "Sn", "Sn", "Sn", "Sn", "V", "Sn", "V", "V", "Sn", "V", "Sn", "Sn", "Sn", "Sn", "Sn", "Sn", "V"], "cartesian_positions_angstrom": [[-0.751, 4.969, -11.954], [1.964, 4.988, -11.889], [0.654, 2.53, -11.881], [-4.109, 7.642, -11.62], [-3.579, 4.101, -10.552], [-1.466, 2.186, -10.241], [-6.121, 5.371, -10.151], [1.226, 3.775, -9.548], [-2.521, 6.458, -9.458], [-1.272, 1.992, -8.0], [-6.276, 5.55, -7.975], [-6.277, 7.178, -7.904], [1.247, 5.403, -7.909], [-1.297, 5.513, -7.898], [-3.72, 5.542, -7.891], [-3.737, 7.075, -7.888], [-1.294, 7.042, -7.894], [-5.018, 5.144, -7.183], [-2.521, 2.405, -7.186], [-0.012, 2.415, -7.143], [0.014, 0.091, -7.141], [-0.017, 5.107, -7.13], [-5.012, 7.475, -7.123], [-2.511, 5.117, -7.094], [-2.511, 7.47, -7.091], [-5.013, 8.817, -6.317], [-2.522, 3.766, -6.327], [-5.026, 3.787, -6.326], [-0.016, 3.763, -6.318], [-5.028, 6.291, -6.136], [-0.002, 1.252, -6.148], [-0.0, 6.289, -6.141], [-2.517, 6.296, -6.093], [1.264, 3.775, -5.391], [-3.772, 3.774, -5.389], [-3.768, 8.814, -5.394], [-1.264, 3.771, -5.391], [-6.294, 6.289, -5.292], [-1.258, 1.26, -5.296], [-1.255, 6.29, -5.281], [-3.778, 6.294, -5.274], [-6.292, 5.014, -4.446], [1.255, 5.026, -4.452], [1.263, 2.525, -4.447], [-3.78, 2.523, -4.445], [-1.26, 2.526, -4.447], [-3.777, 7.567, -4.441], [-3.776, 5.024, -4.44], [-1.258, 5.024, -4.44], [-5.036, 7.553, -3.561], [-7.553, 5.036, -3.561], [-2.518, 5.036, -3.561], [-2.518, 7.553, -3.561], [-5.036, 5.036, -3.561], [0.0, 2.518, -3.561], [0.0, 5.036, -3.561], [-2.518, 2.518, -3.561], [-5.036, 8.812, -2.67], [0.0, 1.259, -2.67], [-2.518, 6.294, -2.67], [-5.036, 3.777, -2.67], [-5.036, 6.294, -2.67], [0.0, 3.777, -2.67], [0.0, 6.294, -2.67], [-2.518, 3.777, -2.67], [-3.777, 6.294, -1.78], [-3.777, 8.812, -1.78], [-1.259, 3.777, -1.78], [-1.259, 6.294, -1.78], [-3.777, 3.777, -1.78], [-6.294, 6.294, -1.78], [1.259, 3.777, -1.78], [-1.259, 1.259, -1.78], [-3.777, 7.553, -0.89], [-6.294, 5.036, -0.89], [-1.259, 5.036, -0.89], [-3.777, 2.518, -0.89], [-3.777, 5.036, -0.89], [-6.294, 7.553, -0.89], [1.259, 5.036, -0.89], [-1.259, 2.518, -0.89], [-2.518, 5.036, 0.0], [-2.518, 7.553, 0.0], [0.0, 2.518, 0.0], [0.0, 5.036, 0.0], [-2.518, 2.518, 0.0], [-5.036, 5.036, 0.0], [-5.036, 7.553, 0.0], [-7.553, 5.036, 0.0], [-2.518, 6.294, 0.89], [-5.036, 3.777, 0.89], [0.0, 3.777, 0.89], [0.0, 6.294, 0.89], [-2.518, 3.777, 0.89], [-5.036, 6.294, 0.89], [-5.036, 8.812, 0.89], [0.0, 1.259, 0.89], [-1.259, 3.777, 1.78], [-1.259, 6.294, 1.78], [-6.294, 6.294, 1.78], [1.259, 3.777, 1.78], [-1.259, 1.259, 1.78], [-3.777, 3.777, 1.78], [-3.777, 6.294, 1.78], [-3.777, 8.812, 1.78], [-1.259, 5.036, 2.67], [-1.259, 7.553, 2.67], [-6.294, 7.553, 2.67], [1.259, 5.036, 2.67], [-1.259, 2.518, 2.67], [-3.777, 5.036, 2.67], [-3.777, 7.553, 2.67], [-6.294, 5.036, 2.67], [0.0, 2.518, 3.561], [0.0, 5.036, 3.561], [-5.036, 5.036, 3.561], [-5.036, 7.553, 3.561], [-7.553, 5.036, 3.561], [-2.518, 2.518, 3.561], [-2.518, 5.036, 3.561], [-2.518, 7.553, 3.561], [-2.513, 6.297, 4.442], [-5.037, 3.774, 4.447], [-2.516, 3.777, 4.447], [-5.037, 8.816, 4.45], [-0.0, 1.257, 4.448], [0.006, 6.293, 4.45], [-5.04, 6.295, 4.447], [0.001, 3.773, 4.452], [-3.772, 6.3, 5.328], [-1.257, 6.292, 5.332], [-3.774, 3.778, 5.332], [-3.778, 8.812, 5.337], [-6.3, 6.3, 5.338], [1.256, 3.779, 5.347], [-1.254, 1.256, 5.344], [-1.258, 3.769, 5.34], [-3.771, 5.042, 6.214], [-1.25, 7.548, 6.219], [-3.783, 7.56, 6.224], [-6.289, 5.042, 6.219], [1.252, 5.037, 6.235], [-1.252, 5.03, 6.221], [-1.259, 2.506, 6.238], [-6.3, 7.555, 6.235], [-2.51, 7.571, 7.081], [-2.51, 5.011, 7.093], [-5.024, 5.064, 7.104], [2.517, 5.018, 7.106], [-0.006, 2.518, 7.129], [-2.519, 2.492, 7.137], [-0.009, 5.056, 7.144], [-5.043, 7.555, 7.132], [-2.52, 6.289, 7.911], [-5.025, 3.846, 7.959], [0.014, 1.215, 7.967], [-0.019, 3.837, 8.01], [-2.525, 3.699, 8.013], [-5.031, 8.79, 8.025], [-5.023, 6.311, 8.045], [-0.008, 6.304, 8.097], [-3.699, 6.288, 8.872], [-3.792, 3.797, 8.892], [-3.742, 8.834, 8.896], [-6.323, 6.282, 8.924], [1.226, 3.789, 8.93], [-1.375, 6.28, 8.914], [-1.28, 3.77, 8.957], [-1.188, 1.246, 8.974], [-3.392, 7.562, 9.633], [0.841, 2.518, 9.687], [-1.734, 7.579, 9.725], [-3.441, 5.034, 9.749], [-1.737, 5.029, 9.74], [-0.726, 2.513, 9.754], [1.44, 5.022, 9.787], [-6.319, 5.041, 9.804], [-1.521, 7.658, 11.154], [-5.014, 4.712, 11.37], [2.262, 5.141, 11.546], [0.57, 2.451, 11.647], [-0.71, 5.028, 11.65], [-4.205, 7.468, 11.649], [-1.713, 7.351, 12.893], [-1.575, 2.264, 13.14], [-3.293, 4.94, 13.469], [-6.227, 5.794, 13.926], [1.421, 3.878, 14.213], [-3.172, 7.707, 15.201], [-0.961, 5.23, 15.29], [-2.956, 3.012, 15.423], [-0.726, 1.939, 16.332], [-5.538, 7.322, 16.446], [-6.961, 4.668, 16.507], [-4.182, 5.066, 16.692], [-1.918, 4.035, 17.695], [-1.288, 6.863, 17.9], [0.81, 4.29, 17.88], [-3.873, 8.008, 18.727], [-6.338, 6.056, 19.036], [-3.487, 4.729, 19.76], [-1.426, 2.186, 19.732], [-0.708, 4.933, 20.01]]}, "structure_relaxed_in_r2scan": {"lattice_angstrom": [[2.518, 5.035, 0.0], [-7.553, 5.035, 0.0], [2.186, -0.715, 33.051]], "species": ["Sn", "V", "V", "Sn", "Sn", "Sn", "Sn", "Sn", "V", "C", "C", "C", "C", "C", "C", "C", "C", "C", "C", "C", "C", "C", "C", "C", "C", "C", "C", "C", "C", "C", "C", "C", "C", "C", "C", "C", "C", "C", "C", "C", "C", "C", "C", "C", "C", "C", "C", "C", "C", "C", "C", "C", "C", "C", "C", "C", "C", "C", "C", "C", "C", "C", "C", "C", "C", "C", "C", "C", "C", "C", "C", "C", "C", "C", "C", "C", "C", "C", "C", "C", "C", "C", "C", "C", "C", "C", "C", "C", "C", "C", "C", "C", "C", "C", "C", "C", "C", "C", "C", "C", "C", "C", "C", "C", "C", "C", "C", "C", "C", "C", "C", "C", "C", "C", "C", "C", "C", "C", "C", "C", "C", "C", "C", "C", "C", "C", "C", "C", "C", "C", "C", "C", "C", "C", "C", "C", "C", "C", "C", "C", "C", "C", "C", "C", "C", "C", "C", "C", "C", "C", "C", "C", "C", "C", "C", "C", "C", "C", "C", "C", "C", "C", "C", "C", "C", "C", "C", "C", "C", "C", "C", "C", "C", "C", "C", "C", "C", "C", "V", "V", "V", "Sn", "Sn", "V", "Sn", "Sn", "Sn", "Sn", "Sn", "Sn", "V", "Sn", "V", "V", "Sn", "V", "Sn", "Sn", "Sn", "Sn", "Sn", "Sn", "V"], "cartesian_positions_angstrom": [[-0.751, 4.758, -12.104], [1.953, 4.874, -11.921], [0.667, 2.401, -11.93], [-4.115, 7.519, -11.657], [-3.524, 4.092, -10.5], [-1.461, 2.091, -10.261], [-6.147, 5.268, -10.145], [1.231, 3.738, -9.556], [-2.53, 6.447, -9.36], [-1.276, 1.997, -8.011], [-6.28, 5.537, -7.976], [-6.28, 7.182, -7.921], [1.239, 5.389, -7.918], [-1.308, 5.481, -7.928], [-3.724, 5.506, -7.914], [-3.75, 7.119, -7.916], [-1.294, 7.086, -7.907], [-5.023, 5.142, -7.175], [-2.525, 2.412, -7.186], [-0.014, 2.422, -7.157], [0.007, 0.088, -7.143], [-0.026, 5.104, -7.138], [-5.022, 7.48, -7.124], [-2.516, 5.11, -7.098], [-2.517, 7.488, -7.097], [-5.02, 8.821, -6.319], [-2.516, 3.765, -6.326], [-5.034, 3.792, -6.32], [-0.029, 3.765, -6.327], [-5.028, 6.298, -6.143], [-0.005, 1.259, -6.156], [-0.008, 6.288, -6.153], [-2.518, 6.295, -6.111], [1.252, 3.775, -5.402], [-3.775, 3.777, -5.396], [-3.778, 8.821, -5.389], [-1.264, 3.766, -5.39], [-6.296, 6.297, -5.3], [-1.263, 1.255, -5.303], [-1.255, 6.295, -5.287], [-3.78, 6.295, -5.283], [-6.292, 5.03, -4.453], [1.256, 5.026, -4.456], [1.26, 2.528, -4.455], [-3.776, 2.527, -4.448], [-1.261, 2.52, -4.451], [-3.776, 7.566, -4.446], [-3.776, 5.025, -4.446], [-1.259, 5.024, -4.448], [-5.036, 7.553, -3.561], [-7.553, 5.036, -3.561], [-2.518, 5.036, -3.561], [-2.518, 7.553, -3.561], [-5.036, 5.036, -3.561], [0.0, 2.518, -3.561], [0.0, 5.036, -3.561], [-2.518, 2.518, -3.561], [-5.036, 8.812, -2.67], [0.0, 1.259, -2.67], [-2.518, 6.294, -2.67], [-5.036, 3.777, -2.67], [-5.036, 6.294, -2.67], [0.0, 3.777, -2.67], [0.0, 6.294, -2.67], [-2.518, 3.777, -2.67], [-3.777, 6.294, -1.78], [-3.777, 8.812, -1.78], [-1.259, 3.777, -1.78], [-1.259, 6.294, -1.78], [-3.777, 3.777, -1.78], [-6.294, 6.294, -1.78], [1.259, 3.777, -1.78], [-1.259, 1.259, -1.78], [-3.777, 7.553, -0.89], [-6.294, 5.036, -0.89], [-1.259, 5.036, -0.89], [-3.777, 2.518, -0.89], [-3.777, 5.036, -0.89], [-6.294, 7.553, -0.89], [1.259, 5.036, -0.89], [-1.259, 2.518, -0.89], [-2.518, 5.036, 0.0], [-2.518, 7.553, 0.0], [0.0, 2.518, 0.0], [0.0, 5.036, 0.0], [-2.518, 2.518, 0.0], [-5.036, 5.036, 0.0], [-5.036, 7.553, 0.0], [-7.553, 5.036, 0.0], [-2.518, 6.294, 0.89], [-5.036, 3.777, 0.89], [0.0, 3.777, 0.89], [0.0, 6.294, 0.89], [-2.518, 3.777, 0.89], [-5.036, 6.294, 0.89], [-5.036, 8.812, 0.89], [0.0, 1.259, 0.89], [-1.259, 3.777, 1.78], [-1.259, 6.294, 1.78], [-6.294, 6.294, 1.78], [1.259, 3.777, 1.78], [-1.259, 1.259, 1.78], [-3.777, 3.777, 1.78], [-3.777, 6.294, 1.78], [-3.777, 8.812, 1.78], [-1.259, 5.036, 2.67], [-1.259, 7.553, 2.67], [-6.294, 7.553, 2.67], [1.259, 5.036, 2.67], [-1.259, 2.518, 2.67], [-3.777, 5.036, 2.67], [-3.777, 7.553, 2.67], [-6.294, 5.036, 2.67], [0.0, 2.518, 3.561], [0.0, 5.036, 3.561], [-5.036, 5.036, 3.561], [-5.036, 7.553, 3.561], [-7.553, 5.036, 3.561], [-2.518, 2.518, 3.561], [-2.518, 5.036, 3.561], [-2.518, 7.553, 3.561], [-2.518, 6.296, 4.445], [-5.033, 3.775, 4.448], [-2.512, 3.779, 4.45], [-5.037, 8.814, 4.451], [-0.002, 1.26, 4.449], [0.0, 6.292, 4.449], [-5.036, 6.295, 4.45], [0.001, 3.772, 4.452], [-3.773, 6.299, 5.334], [-1.261, 6.295, 5.334], [-3.77, 3.77, 5.336], [-3.776, 8.816, 5.335], [-6.299, 6.298, 5.339], [1.254, 3.777, 5.347], [-1.259, 1.255, 5.34], [-1.255, 3.777, 5.346], [-3.769, 5.036, 6.216], [-1.254, 7.547, 6.229], [-3.775, 7.561, 6.222], [-6.289, 5.041, 6.222], [1.254, 5.037, 6.234], [-1.258, 5.039, 6.231], [-1.263, 2.507, 6.234], [-6.299, 7.554, 6.24], [-2.514, 7.575, 7.093], [-2.512, 5.014, 7.11], [-5.025, 5.064, 7.108], [2.519, 5.016, 7.11], [-0.012, 2.52, 7.123], [-2.52, 2.491, 7.143], [-0.007, 5.054, 7.14], [-5.032, 7.552, 7.132], [-2.514, 6.297, 7.932], [-5.023, 3.844, 7.972], [0.014, 1.217, 7.969], [-0.019, 3.835, 8.006], [-2.516, 3.696, 8.027], [-5.032, 8.786, 8.022], [-5.02, 6.31, 8.046], [-0.012, 6.299, 8.1], [-3.701, 6.301, 8.876], [-3.79, 3.792, 8.895], [-3.743, 8.836, 8.898], [-6.322, 6.282, 8.917], [1.228, 3.789, 8.915], [-1.363, 6.283, 8.943], [-1.262, 3.767, 8.954], [-1.186, 1.239, 8.966], [-3.388, 7.569, 9.654], [0.83, 2.517, 9.663], [-1.736, 7.594, 9.757], [-3.44, 5.044, 9.734], [-1.716, 5.021, 9.748], [-0.71, 2.502, 9.758], [1.414, 5.01, 9.757], [-6.32, 5.046, 9.802], [-1.555, 7.726, 11.236], [-4.946, 4.65, 11.269], [2.165, 5.108, 11.532], [0.592, 2.437, 11.654], [-0.692, 4.952, 11.664], [-4.22, 7.475, 11.679], [-1.728, 7.131, 12.973], [-1.594, 2.185, 13.051], [-3.383, 4.84, 13.456], [-6.266, 5.699, 13.822], [1.393, 3.789, 14.166], [-3.284, 7.602, 15.136], [-1.034, 5.084, 15.212], [-3.057, 2.861, 15.28], [-0.825, 1.828, 16.228], [-5.655, 7.161, 16.387], [-6.967, 4.622, 16.428], [-4.212, 4.939, 16.614], [-1.939, 3.914, 17.637], [-1.357, 6.757, 17.796], [0.771, 4.196, 17.782], [-3.918, 7.918, 18.628], [-6.393, 5.985, 18.932], [-3.587, 4.58, 19.687], [-1.612, 2.13, 19.764], [-0.801, 4.869, 19.864]]}}], "run_times": ["structure search with the learned potential PET-MAD (203 atoms): 1,665 s on 16 vCPUs (AMD EPYC).", "r²SCAN relaxation in our DFT code (203 atoms): 457 s on 16 vCPUs (AMD EPYC).", "r²SCAN single point in our DFT code (203 atoms): 888 s on 16 vCPUs (AMD EPYC)."]}